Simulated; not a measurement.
{"formula": "Cs2PbCuF6", "space_group": "I4/mmm", "property": "electric field gradients and quadrupole couplings", "method": {"name": "r²SCAN+U (U = 3 eV on Cu)", "program": "dft", "known_error": "In our tests on 74 crystals, none a known magnet or with a U, 83 quadrupole couplings lay typically 10% from the measured ones, but small ones can be far off, and in four salts with nearly degenerate d orbitals Fe's Mössbauer splittings were mostly 1.6 to 3 times too large."}, "notes": ["The gradients are for atoms at rest. Vzz is the tensor's principal value of largest size. A coupling is the size of eQVzz/h, for the isotope's tabulated quadrupole moment Q (Stone, IAEA, INDC(NDS)-0833, 2021). A site's number counts its element's sites in the structure's order.", "Spin–orbit coupling is left out, which can move the gradients at and beside Pb. In our tests it moved some heavy elements' by next to nothing, and Bi's in Bi₂Se₃ by over half.", "We haven't compared a gradient at Pb with measurement, so the known error doesn't cover it.", "The gradients are those of the magnetic state, whose order, uneven filling of the orbitals or slight distortion can give a site a gradient or an asymmetry that the structure's symmetry forbids. Where it makes a site's atoms differ, the largest is given. An NQR line leaves out the hyperfine field of that order, which would split it.", "The remaining notes are on the crystal's structure and ground state.", "In our tests on five chlorides and bromides, the gap in r²SCAN with a U was up to 1.5 eV too narrow. We have tested no fluoride, whose gap may be several eV too narrow.", "r²SCAN+U can choose the wrong magnetic order, or give one to a crystal that really has none.", "Where Cu is beyond divalent, the gap and the moments can be false: r²SCAN with a U gave both to LaCuO₃, whose films are paramagnetic metals (Wang et al., arXiv:2504.07369, 2025).", "With a U, an order of the d orbitals can distort a crystal far more than it really does."], "caution": "The crystal's structure or ground state is in some doubt; see the notes after the results.", "structure": {"cell": {"a": 6.221, "c": 9.452}, "sites": [["Cs", "4d", 0, 0.5, 0.25], ["Pb", "2a", 0, 0, 0], ["Cu", "2b", 0, 0, 0.5], ["F", "4e", 0, 0, 0.2539], ["F", "8h", 0.2792, 0.2792, 0]], "relaxed_in": "r²SCAN+U (U = 3 eV on Cu)", "starting_structure": "a calculated one from the Open Quantum Materials Database"}, "values": {"sites": {"Cs": {"Vzz_1e21_V_per_m2": 2.74, "asymmetry": 0.0, "isotope": "133Cs", "quadrupole_coupling_size_MHz": 0.227, "highest_NQR_line_MHz": 0.049}, "Pb": {"Vzz_1e21_V_per_m2": -16.3, "asymmetry": 0.02}, "Cu": {"Vzz_1e21_V_per_m2": -24.3, "asymmetry": 0.0, "Vzz_axis": "along c", "isotope": "63Cu", "quadrupole_coupling_size_MHz": 129, "highest_NQR_line_MHz": 64.6}, "F1": {"Vzz_1e21_V_per_m2": 4.72, "asymmetry": 0.0}, "F2": {"Vzz_1e21_V_per_m2": 9.83, "asymmetry": 0.05}}}, "ground_state": {"method": "r²SCAN+U", "program": "dft", "energy_above_hull_meV_per_atom": 19, "magnetic_order": "antiferromagnetic"}, "notes_on_the_results": {"notes": ["By Löwdin's projections, Cu's d orbitals hold 9.16 electrons, and dxy + dx²−y² − (dxz + dyz)/2 − dz² is −0.77, with z along the axis of Vzz. These counts move charge from anions to cations, so they compare only between sites with like neighbours, and to about 0.03 electron. A positive imbalance makes Vzz more positive, but uneven p orbitals, which aren't counted, often outweigh it.", "The remaining notes are on the crystal's structure and ground state.", "The crystal's relaxation began in space group Fm-3m with 10 atoms in the primitive cell, and didn't keep that symmetry.", "The electrons with a U may settle in several states, and this is the lowest that a search found in this cell."]}, "run_times": {"this_property": ["r²SCAN+U single point with electric field gradients (20 atoms, 108 k-points, spin-polarised): 35 s on 16 vCPUs (Intel Xeon).", "r²SCAN+U single point (20 atoms, 108 k-points, spin-polarised): 37 s on 16 vCPUs (Intel Xeon).", "Together these used 19 vCPU-minutes."]}}